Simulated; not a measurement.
{"step": "HCN* → CH* + N*", "covered_by": "CH*, 6 in the cell, or 5.8 a nm²", "face": "Ir(111)", "about": "Part of a network of reactions for the thermal atomic layer deposition of Ir on itself. The slab was cut from the crystal at rev-vdW-DF2's lattice (a = 3.859 Å), and is 11.1 Å thick, with its lowest 67% of atoms held. In rev-vdW-DF2's tests of this slab with Cl, CO and an adatom, a finer k-mesh than the energies' moved an energy of adsorption by up to 0.02 eV (1.0%), a wider cell (where the site was the same) by 0.05 eV (2.3%), and more held layers by 0.06 eV (2.9%), where the percentages are of those energies' mean size.", "method": "Plane-wave PAW DFT in our DFT code. rev-vdW-DF2 made the structures and vibrations, from starts that learned potentials proposed, and r²SCAN+rVV10, optB88-vdW and RPBE are single points on those structures. optB88-vdW is close kin to rev-vdW-DF2, so their agreement shows little. RPBE has no dispersion, so it binds large fragments too weakly, to the slab and to each other. A star marks what is adsorbed. Energies are electronic, with no zero-point energy unless they say so. PET-MAD ran with D3 dispersion. The slab is Ir96, with its lowest 64 atoms held, in a cell of 1.03 nm² by 27.5 Å, with a dipole correction. Its k-mesh is 2×2 shifted for structures and 3×3 shifted for energies, which are extrapolated from a Gaussian smearing of 0.2 eV. Each energy had a search for lower electronic states. rev-vdW-DF2's also tested for a magnet, and the other methods have spin only where it found one. In a bond or a structure the slab's atoms are marked (s) and the layer's (l), and z is from the slab's highest atom under the layer alone. Atoms count as bonded within 1.22 times the sum of their covalent radii plus 0.1 Å, and hollows of different stacking aren't told apart. Wavenumbers are with the slab held still, so by the reduced mass the stretch of a bond to one of its atoms is too low, by up to about half where that atom is much the lighter. The layer is held still too, so the stretch of a heavy atom's bond to one of its light atoms can be several times too low. The layer's copies are spectators, and whatever the equation names is added to them. Every structure has that same count, which stay whole on the slab but are arranged anew, and its energy is taken against the layer alone, as its own search arranged it, which needn't be the lowest way. What is added can squeeze the spectators into the rest of a small cell, which can cost more than on a wide face at this coverage. Only a metal atom that is added, bare or in a complex, may bond to spectators, and not if one of its ligands is their like. Any other bond to one counts as another species, and so as another step. Whether such a layer would form, or last at a process's temperature, isn't tested here. Each reactant and product is at its lowest found, in a cell of its own with the whole layer.", "the_layer_alone_in_rev-vdW-DF2": {"copies_by_their_bonds": {"C to 3 Ir": 6}}, "search": "The learned potential PET-MAD began 18 scans and 40 guesses with the bonds half made, tried tops in 112 further arrangements of the spectators, and refined the lowest. DFT tried 3 of its lowest paths, and a lower one may exist. Moves between sites, of the spectators too, are taken to be faster than the step.", "known_errors": ["Against 15 barriers of small molecules on Ru, Rh, Ir and NiAl, derived from measurements (three are those of functionals that match molecular beams, one of them RPBE), the mean absolute error was 0.41 eV (46% of the mean size) in rev-vdW-DF2, 0.50 (55%) in r²SCAN+rVV10, 0.35 (39%) in optB88-vdW and 0.16 (18%) in RPBE. On average rev-vdW-DF2 put the 7 from the gas 0.56 eV (77%) too low, the 5 splittings on the surface 0.29 eV (31%) too low and the 3 recombinations 0.28 eV (22%) too high. In rev-vdW-DF2, 29 differences between them of over 0.2 eV (0.87 on average) were 58% off, and 86% had the right sign. So rev-vdW-DF2 missed our pass mark (0.2 eV and 25%, with differences under 50% off and 85% right in sign). RPBE met it. Trends between faces are barely tested. No measured case had a halogen, a precursor or a large ligand, or was on Mo or a silicide.", "That check is of clean faces. Among spectators only two values were checked, water's binding among O on Ru and CO's barrier to burning among O on Rh (with 0.44 of a layer, against the measured 0.5), and the mean absolute error was 0.18 eV (20% of the mean size) in rev-vdW-DF2, 0.33 (37%) in r²SCAN+rVV10, 0.18 (21%) in optB88-vdW and 0.27 (30%) in RPBE. These are too few for a pass.", "A lower arrangement may exist. A fragment that is no step's reactant has seldom had such a start.", "Of 161 random states and tops on covered faces, a search twice as long from another seed found one lower by over 0.1 eV for 29 (18%), by 1.12 eV at most, and only a higher one for 25. It found one for 1 of the 2 that had none.", "In 14 random cases with no spin in the narrower cells, VASP's r²SCAN+rVV10 gave the saddles' heights over their two ends within 0.008 eV of this program's on average (1.0% of their mean size), and 0.04 eV at worst."], "outcome": "The top is a saddle that was converged on DFT's forces, with a negative curvature along its mode. DFT relaxations from its two sides gave the structures before and after it. Those could stop at 0.05 eV/Å, so either may be a shelf and no true minimum.", "top_above_the_reactants_eV": {"covered": {"rev-vdW-DF2": 1.3, "r²SCAN+rVV10": 1.28, "optB88-vdW": 1.46, "RPBE": 1.36, "range": "0.18 eV, 13% of their mean size (0.18 eV without RPBE)"}, "clean": {"rev-vdW-DF2": 0.86, "r²SCAN+rVV10": 0.86, "optB88-vdW": 0.93, "RPBE": 0.91}}, "top_above_the_free_molecule_eV": {"covered": {"rev-vdW-DF2": 0.35, "r²SCAN+rVV10": 0.16, "optB88-vdW": 0.57, "RPBE": 1.14, "range": "0.98 eV, 177% of their mean size (0.41 eV without RPBE)", "signs": "agree"}, "clean": {"rev-vdW-DF2": -0.56, "r²SCAN+rVV10": -0.8, "optB88-vdW": -0.34, "RPBE": 0.23}}, "top_above_the_products_eV": {"covered": {"rev-vdW-DF2": 1.78, "r²SCAN+rVV10": 1.88, "optB88-vdW": 1.8, "RPBE": 1.78, "range": "0.10 eV, 6% of their mean size (0.10 eV without RPBE)"}, "clean": {"rev-vdW-DF2": 1.75, "r²SCAN+rVV10": 1.85, "optB88-vdW": 1.75, "RPBE": 1.7}}, "reaction_energy_eV": {"covered": {"rev-vdW-DF2": -0.47, "r²SCAN+rVV10": -0.6, "optB88-vdW": -0.34, "RPBE": -0.42, "range": "0.26 eV, 57% of their mean size (0.26 eV without RPBE)", "signs": "agree"}, "clean": {"rev-vdW-DF2": -0.89, "r²SCAN+rVV10": -0.99, "optB88-vdW": -0.82, "RPBE": -0.8}}, "rise_of_the_top_from_the_clean_face_eV": {"rev-vdW-DF2": 0.91, "r²SCAN+rVV10": 0.96, "optB88-vdW": 0.91, "RPBE": 0.9, "range": "0.06 eV, 7% of their mean size (0.05 eV without RPBE)", "signs": "agree"}, "rates": {"about": "By transition-state theory, at kT/h over the highest in free energy of the top and the two sides, with no tunnelling, diffusion or count of equivalent paths. Where two fragments meet, a constant is per site, and is to be multiplied by both coverages. The adsorbate's atoms vibrate harmonically on a rigid slab, with imaginary modes and those under 50 cm⁻¹ raised to that, which understates the entropy of what is loosely bound. They leave out the layer's own vibrations and the entropy of its arrangements.", "°C": [200, 300, 400], "forward": {"rev-vdW-DF2_zero_point_change_to_the_top_eV": -0.05, "rev-vdW-DF2_prefactor_over_the_top_at_300_°C_per_s": "3.4e+12", "log10_rate_constant_per_s": {"rev-vdW-DF2": [-0.8, 1.5, 3.2], "r²SCAN+rVV10": [-0.6, 1.7, 3.3], "optB88-vdW": [-2.5, 0.1, 2.0], "RPBE": [-1.4, 1.0, 2.8], "range": [1.9, 1.6, 1.3], "range_without_RPBE": [1.9, 1.6, 1.3]}}, "backward": {"rev-vdW-DF2_zero_point_change_to_the_top_eV": -0.04, "rev-vdW-DF2_prefactor_over_the_top_at_300_°C_per_s": "1.3e+13", "log10_rate_constant_per_s": {"rev-vdW-DF2": [-5.5, -2.2, 0.1], "r²SCAN+rVV10": [-6.6, -3.1, -0.6], "optB88-vdW": [-5.8, -2.4, -0.1], "RPBE": [-5.5, -2.2, 0.1], "range": [1.1, 0.9, 0.7], "range_without_RPBE": [1.1, 0.9, 0.7]}}, "from_the_gas": {"about": "Of an ideal gas that is trapped at every collision, and then either leaves or takes this step, on 15 sites a nm². It assumes a free way to where the path begins, which may be a ready hole in the layer, so the real chance may be orders of magnitude lower.", "collisions_per_site_and_s_at_10_Pa": [16000.0, 14000.0, 13000.0], "log10_chance_per_collision_if_the_way_in_is_free": {"rev-vdW-DF2": [-7.8, -7.1, -6.6], "r²SCAN+rVV10": [-5.8, -5.5, -5.2], "optB88-vdW": [-10.1, -9.0, -8.2], "RPBE": [-16.2, -14.1, -12.5], "range": [10.4, 8.6, 7.3], "range_without_RPBE": [4.3, 3.5, 3.0]}}}, "in_rev-vdW-DF2": {"apart": {"HCN*": "C to 1 Ir; N to 1 Ir", "CH*": "C to 3 Ir", "N*": "N to 3 Ir"}, "along_the_path": {"before": {"eV_against_the_top_on_the_structures_mesh": -1.26, "parting_C1–N3_Å": 1.33, "bonded": "C to 2 Ir; N to 2 Ir"}, "top": {"eV_against_the_top_on_the_structures_mesh": 0.0, "parting_C1–N3_Å": 1.73, "bonded": "C to 3 Ir; N to 3 Ir"}, "after": {"eV_against_the_top_on_the_structures_mesh": -0.46, "parting_C1–N3_Å": 2.29, "bonded": "C to 3 Ir; N to 3 Ir"}}, "at_the_top": {"bonds_to_the_slab_Å": {"C1–Ir(s)": [2.07, 2.09, 2.12], "N3–Ir(s)": [2.01, 2.03, 2.12]}, "own_bonds_Å": {"C1–H2": 1.09, "C1–N3": 1.73}, "bader_charge_e": -0.8, "bader_charges_e": {"C1": -0.2, "H2": 0.1, "N3": -0.69}, "work_function_eV": {"the_layer_alone": 4.53, "with_it": 4.32}, "wavenumbers_cm-1": "502i 301 318 383 492 619 813 1001 3051", "to_the_nearest_spectators_Å": ["N3–C(l) 2.98", "C1–C(l) 3.08", "C1–C(l) 4.09"], "structure_Å": "C1 0.00 0.00 1.32; H2 -0.04 -0.14 2.41; N3 -0.08 1.73 1.22; Ir(s) 0.03 -1.54 -0.06; Ir(s) -1.38 0.83 -0.05; Ir(s) 1.44 0.83 0.06; Ir(s) -0.04 3.24 -0.11; C(l) 2.90 1.64 1.24; C(l) 0.00 -3.08 1.24; C(l) -4.02 -0.73 1.20"}}, "run_times": ["a search for a fragment's layers with the learned potential PET-MAD (136 atoms): 1,180 s on 16 vCPUs (AMD EPYC).", "anneals by molecular dynamics, and relaxations with a learned potential, and not DFT (108 atoms): 118 s on one shared H100.", "relaxations with a learned potential, and not DFT (108 atoms): 1 s on one shared H100.", "rev-vdW-DF2 relaxation of a slab in our DFT code, 5 runs (108 atoms): 69 to 304 s each on 16 vCPUs (AMD EPYC, Intel Xeon).", "rev-vdW-DF2 single point on a slab in our DFT code, with a search for lower electronic states, 3 runs (108 to 111 atoms): 55 to 2,642 s each on 16 vCPUs (AMD EPYC, Intel Xeon).", "a search for a fragment's poses with the learned potential PET-MAD (99 atoms): 209 s on 16 vCPUs (AMD EPYC).", "a search for a step's saddles with the learned potential PET-MAD, 2 runs (99 to 111 atoms): 727 to 1,673 s each on 16 vCPUs (AMD EPYC, Intel Xeon).", "a search for a fragment's poses among spectators with the learned potential PET-MAD (111 atoms): 314 s on 16 vCPUs (AMD EPYC).", "rev-vdW-DF2 search for a saddle and its ends in our DFT code, with the learned potential PET-MAD choosing the steps (111 atoms): 1,183 s on 16 vCPUs (Intel Xeon).", "r²SCAN+rVV10 single point on a slab in our DFT code, with a search for lower electronic states, 2 runs (108 to 111 atoms): 253 to 432 s each on 16 vCPUs (AMD EPYC).", "optB88-vdW single point on a slab in our DFT code, with a search for lower electronic states, 2 runs (108 to 111 atoms): 68 to 271 s each on 16 vCPUs (AMD EPYC, Intel Xeon).", "RPBE single point on a slab in our DFT code, with a search for lower electronic states, 2 runs (108 to 111 atoms): 54 to 71 s each on 16 vCPUs (AMD EPYC, Intel Xeon).", "rev-vdW-DF2 force constants of an adsorbate by finite differences in our DFT code (111 atoms): 402 s on 16 vCPUs (AMD EPYC)."]}